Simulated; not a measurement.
{"formula": "La4MgRu", "space_group": "F-43m", "property": "orbital make-up of the electronic states", "method": {"name": "r²SCAN, with Löwdin's projections of the states", "program": "our DFT code", "known_error": "In our tests on 61 crystals, our DFT code and VASP agreed within 0.05 eV on a centre and 1 point on a share nine times in ten, but another choice of orbitals often changes a share by 10 to 60% of itself, and typically moves a centre by 0.1 eV, or by 0.3 for an early metal's d and 0.7 for a metal's p."}, "notes": ["Our DFT code projects the states on free atoms' orbitals, made orthogonal by Löwdin's method, and our own script averages over energy, so counts and shares are approximate.", "A shell's centre is the mean energy of the middle 80% of its filled states, over all its element's atoms, and its marks are the means around their 10% and 90% points. Its count includes its share of the bonds, so a formally empty shell has one too.", "Energies are from the Fermi level, and states are counted down to −12 eV, or −17 for La 5d. A shell may have gaps between its marks, so its centre is a mean and needn't be a level. Weight in a distant band can pull a mark far out, and the centre too.", "Densities of states are of both spins, and are converged to about 5%, except beside narrow peaks and in dips. Those at the Fermi level are averaged over about 0.1 eV, so beside a steep edge they take in its tail.", "The rest of the states lies in shells that aren't named, such as most elements' outer s, or in no orbital, as between the atoms. Most metals' empty p shells aren't projected on, so their neighbours' counts and shares take in part of that weight.", "The d shell of La is wide enough to take in part of the neighbours' states, so its weight in the filled states and at the Fermi level can be too high.", "The f shell of La is empty in the free atom, so its count is mixed in from other states, and its weight in the filled states and at the Fermi level depends much on the projection."], "values": {"filled_shells": {"La 5d": {"electrons_per_atom": 2.3, "centre_eV": -1.33, "lower_mark_eV": -2.6, "upper_mark_eV": -0.2}, "La 4f": {"electrons_per_atom": 0.1, "centre_eV": -1.23, "lower_mark_eV": -2.4, "upper_mark_eV": -0.2}, "Ru 4d": {"electrons_per_atom": 7.4, "centre_eV": -2.03, "lower_mark_eV": -2.6, "upper_mark_eV": -1.2}}, "states_at_the_fermi_level_per_eV_per_atom": 0.93, "mean_states_per_eV_per_atom_in_ranges_from_the_fermi_level": {"−1.5 to 0 eV": 0.96, "−0.3 to 0 eV": 1.06, "0 to 0.3 eV": 0.78, "0 to 1.5 eV": 1.29}, "shares_at_the_fermi_level_percent": {"La 5d": 73, "Ru 4d": 6, "La 4f": 6, "the rest": 16}, "states_at_the_fermi_level_per_eV_per_atom_of_its_element": {"La 5d": 1.01, "La 4f": 0.078, "Ru 4d": 0.34}}, "structure": {"cell": {"a": 14.325}, "sites": [["La", "16e", 0.0939, 0.0939, 0.0939], ["La", "24f", 0.3095, 0, 0], ["La", "24g", 0.5634, 0.25, 0.25], ["Mg", "16e", 0.3275, 0.3275, 0.3275], ["Ru", "16e", 0.8858, 0.8858, 0.8858]], "relaxed_in": "r²SCAN", "starting_structure": "a calculated one from the Materials Project"}, "ground_state": {"method": "r²SCAN", "program": "our DFT code", "energy_above_hull_meV_per_atom": 0, "magnetic_order": "none"}, "notes_on_the_results": {"notes": ["Within 1.5 eV of the Fermi level the density of states, per eV and atom and averaged over about 0.1 eV, is highest (2.23) at the upper end of that range. Within 1.5 eV of the Fermi level it is lowest (0.68) at −1.30 eV."]}, "run_times": {"this_property": ["Our DFT code, r²SCAN single point with density of states (24 atoms, 5×5×5 k-mesh, 8×8×8 k-mesh for the density of states): 87 s on 16 vCPUs (AMD EPYC)."]}}